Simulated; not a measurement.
{"what": "the Ti 2p, Zr 3d and O 1s XPS lines at a defect", "defect": "interstitial H", "place": "1.8 Å from the electrode's outer plane at interface 1", "stack": "orthorhombic Hf₀.₅Zr₀.₅O₂ between TiN(111) electrodes", "series": ["XPS lines: Interstitial H, in a stack of orthorhombic Hf₀.₅Zr₀.₅O₂ between TiN(111) electrodes, by its depth", "XPS lines: Interstitials at interface 1, in a stack of orthorhombic Hf₀.₅Zr₀.₅O₂ between TiN(111) electrodes, by the element", "XPS lines: Interstitial H at the interface, for orthorhombic Hf₀.₅Zr₀.₅O₂ between electrodes, by the electrode"], "model": "The clean cell has 356 atoms and an area of 160 Å², with sides of 15.2 and 10.5 Å. It repeats the electrode and the oxide with no vacuum, so it's a shorted capacitor with two interfaces, whose outer planes of metal are 17.9 Å apart. The electrode is 7 atomic planes of rock-salt TiN(111), ending in Ti. It's strained by +1.6% and +1.3% in the plane, to fit the oxide, which has r²SCAN's lattice. The oxide has its exact formula, with no further oxygen for the electrode. Its interior is polarised across the layers, from interface 2 towards interface 1, and its planes of Hf and Zr alternate. From interface 1 to 2, its planes of 12 cations have 12, 24, 24, 24, 24, 24 and 12 O atoms before, between and after them. The learned potential PET-MAD annealed its faces from 2200 K, with springs that kept the electrode whole and the layers from mixing. r²SCAN took the lowest of 3 such stacks, tried 28 local disturbances on it (none of the last round lowered it by over 0.06 eV), and relaxed its atoms and period. It is one model, and a real interface has many structures.", "method": "XPS binding energies by ΔSCF in VASP 6.6.1, with plane waves to 420 eV and PAW potentials, in the meta-GGA r²SCAN, the meta-GGA LAK and the GGA PBEsol, each self-consistent. A binding energy is the total energy with one core electron taken from one atom, less the ground state's, with the atoms held. The valence electrons relax about the hole. The hole is spherical and has no spin, and the other core electrons are frozen, so there are no multiplets, spin–orbit splittings, satellites or widths. The structures were relaxed beforehand in our DFT code's r²SCAN. The runs have the one k-point (¼, ¼, 0), 0.2 eV of Gaussian smearing and no spin. The electron goes to the Fermi level, so the cell stays neutral. The hole's periodic images are removed by this study's own model of a Gaussian charge between grounded plates, with the oxide's calculated optical permittivity. The metal's electrons screen the hole, partly on its own atom, whose gain is counted in the bands within about 1 eV of the Fermi level. Holes are made only in the metal and within about 5.5 Å of it, since in so small a cell a further one and its images can pull the oxide's conduction band down to the Fermi level. The defect has the lowest form that a search found near its site, from starts that were built by rule or proposed by learned potentials. It's named as it was built, and its bonds show what it became. Only a few of the added and near atoms have a hole. Most near ones were picked for a bond to an added atom or for the largest change of their potential in our DFT code, so they aren't typical. The Fermi level sets its charge. Its own images are removed by that model too, with the static permittivity and a charge that is fitted to the far atoms' levels. The PAW files are H, Hf_sv_GW, N, O, Ti_sv and Zr_sv. Where mixing didn't settle, a run went on by direct minimisation, and any error from FEXCP is that first try's.", "known_errors": "Against measurements, this study's HSE06 values (r²SCAN's at metals) were off on average by 0.32 eV (28.4%) in 55 shifts of atoms at interfaces or defects (with the right sign in 50 of the 51 of 0.3 eV or more), 0.33 eV (12.1%) in 16 shifts between layers (with the right sign in 16 of the 16 of 0.3 eV or more) and 0.42 eV (42% of a typical shift of 1 eV) in 38 lines counted from another element's or from a metal's Fermi level. Our marks are 25% with nine right signs in ten for each of the first two groups, and 0.5 eV for the third. By those, the first misses. Without GeO₂'s values, whose miss led us to change Ge's PAW file, the first group was 0.29 eV (26.6%) off, and the first misses. 49 more measured values have no calculated one. A measured peak's assignment to a bonding is itself often inferred, and some were measured on another shell, as Ga's and Ge's 3d. Of the shifts in the first two groups, O's 12 were 0.50 eV (32.1%) off. As a test of the frozen core, HSE06's shifts between gas molecules were set against all-electron ΔSCF in PySCF: Ti 2p was, in one shift, 0.29 eV (7%) too large; Zr 3d was, in one shift, 0.09 eV (4%) too large; O 1s was, on average over 15 shifts, 0.02 eV (1%) off. The oxide's binding energies include this model's interface dipole, and are probably too high: against 18 measurements, such stacks' barriers for electrons in our DFT code's HSE06 were 0.8 eV off on average (25%) with oxidised interfaces and 1.3 eV (42%) with stoichiometric ones, mostly too low. In r²SCAN, in two stacks on Ru, a 4 × 4 mesh of k-points lowered the metal's line by 0.12 to 0.13 eV, which can be most of a metal atom's shift, and six of the oxide's by up to 0.06 eV (6% of a shift of 1 eV). In four stacks, twice the area moved eight of the oxide's lines by −0.07 to +0.12 eV. It raised most those whose hole draws part of an electron into the oxide, as happens where the barrier is low. ", "notes": ["No value is given where the hole and its periodic images pull an empty level of the oxide down to the Fermi level, and so draw electrons from the metal, which sudden photoemission need not do. That is so in r²SCAN, LAK and PBEsol for Zr302 in the clean stack, Zr298 in the clean stack, Zr308 in the clean stack and O173 in the clean stack.", "A hole within 3.5 Å of the metal can take much of an electron from it. Its value is then that of this well-screened state, which lies up to about 1 eV under the poorly screened one, may hold only part of the line's intensity, and doesn't count in a mean line. That is so in r²SCAN, LAK and PBEsol for Zr159 in the clean stack, Zr164 in the clean stack, Zr159 with the defect and Zr164 with the defect.", "With spin, our DFT code's r²SCAN gives some of the clean stack's atoms moments of up to 0.3 μB, which these runs lack."], "conventions": "A shift is positive where the binding energy is higher, and counts from a layer's mean line in the clean stack: Ti 2p from that of the electrode and Zr 3d and O 1s from that of the orthorhombic Hf₀.₅Zr₀.₅O₂. A mean line is that of the layer's regular inner atoms, with their mean initial state and the mean screening of up to three of them. In the oxide they are those 3 to 5.5 Å from the metal, which screens them more than it would a thick film, and so unevenly that this zero is uncertain by a few tenths of an eV. A shift's initial-state part is that of the core's Kohn–Sham level in the ground state, and its final-state part is the rest, which comes from how the hole is screened. Each binding energy is calculated as a difference from the same line in a gas, and put on an absolute scale by the measured Ti 2p₃/₂ at 465.4 eV in TiCl₄ (as given in Kahk, Faraday Discuss., 236, 364, 2022) and O 1s at 539.9 eV in H₂O (as given in Huang, J. Chem. Theory Comput., 20, 7990, 2024). A shift uses no measured value. Bader charges are our DFT code's, in r²SCAN, without the hole. Atoms keep their numbers in the clean stack. A depth counts from the plane that divides two layers, which an interface's own atoms can lie on either side of. Added atoms follow the last. A change is an atom's binding energy with the defect, less its own in the clean stack. Places in Å count from the defect's centre, with z across the layers.", "mean_lines_of_the_clean_stack": [{"line": "Ti 2p", "layer": "electrode", "inner_atoms": 40, "of_which_a_hole_counts_in_the_mean": 1, "shift_eV": "the zero", "Ti 2p₃/₂ binding energy from the Fermi level, eV": {"r²SCAN": 455.11, "LAK": 454.98, "PBEsol": 455.56}, "standard_deviation_of_their_initial_state_shifts_in_PBEsol_eV": 0.06}, {"line": "Zr 3d", "layer": "orthorhombic Hf₀.₅Zr₀.₅O₂", "inner_atoms": 12, "of_which_a_hole_counts_in_the_mean": 0, "shift_eV": "the zero", "standard_deviation_of_their_initial_state_shifts_in_PBEsol_eV": 0.06}, {"line": "O 1s", "layer": "orthorhombic Hf₀.₅Zr₀.₅O₂", "inner_atoms": 48, "of_which_a_hole_counts_in_the_mean": 2, "shift_eV": "the zero", "O 1s binding energy from the Fermi level, eV": {"r²SCAN": 531.57, "LAK": 531.51, "PBEsol": 531.63}, "standard_deviation_of_their_initial_state_shifts_in_PBEsol_eV": 0.22, "part of the line that is screening by the other layers, in the continuum model, eV": -0.34}], "the_same_atoms_in_the_clean_stack": [{"atom": "Ti139", "place": "in the electrode's outer plane at interface 1", "bonds_angstrom": {"N119": 2.058, "N114": 2.081, "N118": 2.113, "O148": 2.326, "Zr164": 3.437}, "bader_charge": 1.19, "Ti 2p shift, eV": {"r²SCAN": -0.66, "LAK": -0.64, "PBEsol": -0.67}, "parts_of_PBEsol's_shift_eV": {"initial_state": -0.69, "final_state": 0.02}, "Ti 2p₃/₂ binding energy from the Fermi level, eV": {"r²SCAN": 454.45, "LAK": 454.35, "PBEsol": 454.9}}, {"atom": "Zr159", "place": "2.5 Å into the orthorhombic Hf₀.₅Zr₀.₅O₂ from the electrode's outer plane at interface 1", "bonds_angstrom": {"O171": 2.133, "O148": 2.159, "O176": 2.212, "O145": 2.279, "O183": 2.359, "O182": 2.488}, "bader_charge": 1.78, "Zr 3d binding energy from the Fermi level, less that of gaseous ZrF₄ from the vacuum, eV": {"r²SCAN": -10.45, "LAK": -10.46, "PBEsol": -10.19}, "its_gain_of_electrons_with_the_hole_in_r²SCAN": 1.0}, {"atom": "Zr164", "place": "2.7 Å into the orthorhombic Hf₀.₅Zr₀.₅O₂ from the electrode's outer plane at interface 1", "bonds_angstrom": {"O176": 2.077, "O188": 2.151, "O173": 2.201, "O187": 2.269, "O151": 2.719, "Ti140": 2.958, "Ti139": 3.437, "Ti123": 3.482}, "bader_charge": 1.69, "Zr 3d binding energy from the Fermi level, less that of gaseous ZrF₄ from the vacuum, eV": {"r²SCAN": -10.15, "LAK": -10.14, "PBEsol": -9.95}, "its_gain_of_electrons_with_the_hole_in_r²SCAN": 1.08}, {"atom": "O149", "place": "1.3 Å outside the electrode's outer plane at interface 1", "bonds_angstrom": {"Ti138": 2.003, "Zr163": 2.104, "Ti122": 2.22, "Ti123": 2.314, "Zr162": 2.689}, "bader_charge": -1.43, "O 1s shift, eV": {"r²SCAN": -0.43, "LAK": -0.45, "PBEsol": -0.36}, "parts_of_PBEsol's_shift_eV": {"initial_state": 0.3, "final_state": -0.66}, "O 1s binding energy from the Fermi level, eV": {"r²SCAN": 531.14, "LAK": 531.06, "PBEsol": 531.27}}], "with_the_defect": [{"place": "1.8 Å into the orthorhombic Hf₀.₅Zr₀.₅O₂ from the electrode's outer plane at interface 1", "new_bonds_angstrom": {"Ti139–H357": 1.82, "Zr159–H357": 2.05, "Zr164–H357": 2.17}, "broken_bonds_angstrom": {"Ti122–O149": 2.89, "Ti123–O149": 3.29, "Ti139–O148": 2.74}, "atoms_with_a_hole": [{"atom": "Ti139", "which": "bonded to the added H", "place": "in the electrode's outer plane at interface 1", "bonds_angstrom": {"H357": 1.817, "N118": 2.046, "N119": 2.068, "N114": 2.113}, "bader_charge": 1.43, "Ti 2p shift, eV": {"r²SCAN": -0.48, "LAK": -0.44, "PBEsol": -0.53}, "parts_of_PBEsol's_shift_eV": {"initial_state": -0.57, "final_state": 0.04}, "Ti 2p₃/₂ binding energy from the Fermi level, eV": {"r²SCAN": 454.63, "LAK": 454.54, "PBEsol": 455.03}, "change_eV": {"r²SCAN": 0.18, "LAK": 0.2, "PBEsol": 0.14}, "parts_of_PBEsol's_change_eV": {"initial_state": 0.11, "final_state": 0.03}}, {"atom": "Zr159", "which": "bonded to the added H", "place": "2.5 Å into the orthorhombic Hf₀.₅Zr₀.₅O₂ from the electrode's outer plane at interface 1", "bonds_angstrom": {"H357": 2.049, "O171": 2.135, "O148": 2.166, "O176": 2.196, "O145": 2.227, "O183": 2.384, "O182": 2.399}, "bader_charge": 2.08, "Zr 3d binding energy from the Fermi level, less that of gaseous ZrF₄ from the vacuum, eV": {"r²SCAN": -10.07, "LAK": -10.04, "PBEsol": -9.88}, "its_gain_of_electrons_with_the_hole_in_r²SCAN": 0.84, "change_eV": {"r²SCAN": 0.39, "LAK": 0.42, "PBEsol": 0.31}, "parts_of_PBEsol's_change_eV": {"initial_state": 0.22, "final_state": 0.09}}, {"atom": "Zr164", "which": "bonded to the added H", "place": "2.8 Å into the orthorhombic Hf₀.₅Zr₀.₅O₂ from the electrode's outer plane at interface 1", "bonds_angstrom": {"O176": 2.078, "O188": 2.134, "H357": 2.168, "O173": 2.19, "O187": 2.227, "Ti140": 3.064}, "bader_charge": 1.78, "Zr 3d binding energy from the Fermi level, less that of gaseous ZrF₄ from the vacuum, eV": {"r²SCAN": -10.08, "LAK": -10.06, "PBEsol": -9.88}, "its_gain_of_electrons_with_the_hole_in_r²SCAN": 1.04, "change_eV": {"r²SCAN": 0.08, "LAK": 0.08, "PBEsol": 0.07}, "parts_of_PBEsol's_change_eV": {"initial_state": 0.06, "final_state": 0.01}}, {"atom": "O149", "which": "3.0 Å from the defect's centre", "place": "1.9 Å into the orthorhombic Hf₀.₅Zr₀.₅O₂ from the electrode's outer plane at interface 1", "bonds_angstrom": {"Zr162": 1.993, "Ti138": 2.086, "Zr163": 2.147}, "bond_angles_degrees": [93, 122, 143], "bader_charge": -1.35, "O 1s shift, eV": {"r²SCAN": -0.99, "LAK": -1.03, "PBEsol": -0.87}, "parts_of_PBEsol's_shift_eV": {"initial_state": -0.29, "final_state": -0.58}, "O 1s binding energy from the Fermi level, eV": {"r²SCAN": 530.58, "LAK": 530.48, "PBEsol": 530.75}, "its_gain_of_electrons_with_the_hole_in_r²SCAN": -0.01, "change_eV": {"r²SCAN": -0.56, "LAK": -0.58, "PBEsol": -0.52}, "parts_of_PBEsol's_change_eV": {"initial_state": -0.59, "final_state": 0.07}}], "near_atoms_angstrom": {"H357": [0.0, 0.0, 0.0], "Ti139": [-0.33, 0.34, -1.75], "Zr159": [-1.78, -0.65, 0.78], "Zr164": [0.82, 1.74, 1.01], "O176": [-0.58, 0.65, 2.09], "O148": [-2.43, 1.17, -0.19], "O171": [-0.5, -1.98, 1.86], "O149": [2.1, -2.08, 0.19], "O187": [2.05, 0.32, 2.2], "Ti138": [1.2, -2.25, -1.69], "N118": [1.16, -0.53, -2.85], "Ti123": [2.72, 0.4, -1.88], "Hf198": [0.65, -0.77, 3.27], "Ti134": [-1.86, -2.33, -1.72], "N114": [-1.87, -0.57, -2.89], "N119": [-0.37, 2.07, -2.89], "Zr163": [3.49, -0.52, 0.65]}, "PBEsol's initial-state changes of the near atoms' lines, with no hole, eV": {"Ti139 2p": 0.11, "Zr159 3d": 0.22, "Zr164 3d": 0.06, "O176 1s": -0.04, "O148 1s": -0.34, "O171 1s": -0.13, "O149 1s": -0.59, "O187 1s": 0.0, "Ti138 2p": 0.12, "N118 1s": 0.0, "Ti123 2p": -0.39, "Hf198 4f": -0.11, "Ti134 2p": -0.01, "N114 1s": 0.05, "N119 1s": 0.0, "Zr163 3d": 0.04}}], "agreement_of_the_functionals_on_the_changes": {"margin": 0.1, "all methods": {"on_each_atom's_sign": {"agree": 3, "disagree": 0, "too_close_to_tell": 1}, "on_each_pair's_order": {"agree": 5, "disagree": 0, "too_close_to_tell": 1}}, "LAK against r²SCAN": {"on_each_atom's_sign": {"agree": 3, "disagree": 0, "too_close_to_tell": 1}, "on_each_pair's_order": {"agree": 5, "disagree": 0, "too_close_to_tell": 1}, "mean_difference": 0.0075, "mean_absolute_difference_as_percent_of_the_mean_size": 5.8, "mean_absolute_difference_in_changes_between_atoms_as_percent_of_their_mean_size": 5.8}, "PBEsol against r²SCAN": {"on_each_atom's_sign": {"agree": 3, "disagree": 0, "too_close_to_tell": 1}, "on_each_pair's_order": {"agree": 5, "disagree": 0, "too_close_to_tell": 1}, "mean_difference": -0.0225, "mean_absolute_difference_as_percent_of_the_mean_size": 14.0, "mean_absolute_difference_in_changes_between_atoms_as_percent_of_their_mean_size": 13.2}}, "median minutes for one hole on 32 CPUs, with each functional starting from the last one's orbitals": {"PBEsol": 28.0, "r²SCAN": 25.4, "LAK": 28.9}, "run_times": ["single points of the ground state in VASP, in PBEsol, then r²SCAN, then LAK, 2 runs (356 to 357 atoms): 5,286 to 8,800 s each on 32 vCPUs (AMD EPYC).", "single points with a core hole in VASP, in PBEsol, then r²SCAN, then LAK, 15 runs (356 to 357 atoms): 3,737 to 8,240 s each on 32 vCPUs (AMD EPYC, Intel Xeon)."]}